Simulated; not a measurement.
{"formula": "Ce4PaS10", "space_group": "I4/m", "property": "electric field gradients and quadrupole couplings", "method": {"name": "r²SCAN", "program": "dft", "known_error": "In our tests on 74 crystals, none a known magnet or with a U, 83 quadrupole couplings lay typically 10% from the measured ones, but small ones can be far off, and in four salts with nearly degenerate d orbitals Fe's Mössbauer splittings were mostly 1.6 to 3 times too large."}, "notes": ["The gradients are for atoms at rest. Vzz is the tensor's principal value of largest size. A coupling is the size of eQVzz/h, for the isotope's tabulated quadrupole moment Q (Stone, IAEA, INDC(NDS)-0833, 2021). A site's number counts its element's sites in the structure's order.", "Spin–orbit coupling is left out, which can move the gradients at and beside Ce and Pa. In our tests it moved some heavy elements' by next to nothing, and Bi's in Bi₂Se₃ by over half.", "The remaining notes are on the crystal's structure and ground state.", "Few compounds of Pa have been made, so a missing competing phase is likelier than usual.", "r²SCAN leaves the 4f electron of trivalent Ce at the Fermi level, which can make an insulator a metal. A partly filled 4f shell has several states in r²SCAN, and a calculation can end in one that is up to 0.1 eV per atom above the lowest.", "r²SCAN can give a metal moments that are too large, or that the real one lacks, and can choose the wrong order."], "caution": "Some of these results are doubtful; see the notes after them.", "values": {"sites": {"Ce": {"Vzz_1e21_V_per_m2": null}, "Pa": {"Vzz_1e21_V_per_m2": null}, "S1": {"Vzz_1e21_V_per_m2": 0.38, "asymmetry": 0.52, "Vzz_axis": "towards a neighbouring Ce", "isotope": "33S", "quadrupole_coupling_size_MHz": 0.635, "highest_NQR_line_MHz": 0.332}, "S2": {"Vzz_1e21_V_per_m2": -0.77, "asymmetry": 0.84, "isotope": "33S", "quadrupole_coupling_size_MHz": 1.3, "highest_NQR_line_MHz": 0.721}}}, "structure": {"cell": {"a": 10.365, "c": 6.571}, "sites": [["Ce", "8h", 0.1993, 0.4011, 0], ["Pa", "2a", 0, 0, 0], ["S", "4d", 0, 0.5, 0.25], ["S", "16i", 0.0991, 0.195, 0.2443]], "relaxed_in": "r²SCAN", "starting_structure": "a calculated one from the Alexandria database"}, "ground_state": {"method": "r²SCAN", "program": "dft", "energy_above_hull_meV_per_atom": 18, "magnetic_order": "ferromagnetic"}, "notes_on_the_results": {"notes": ["In 10²¹ V/m², Vzz comes out as −2.09 (asymmetry 0.09) at Ce and +1.24 (asymmetry 0.60) at Pa. That isn't given as a value, since the f shell may be partly filled, and this calculation can't be relied on for which of its orbitals are filled.", "By Löwdin's projections, S1's p orbital along the axis of Vzz holds 1.52 electrons, and the two across it 1.53 each on average; S2's p orbital along the axis of Vzz holds 1.53 electrons, and the two across it 1.51 each on average. These counts move charge from anions to cations, so they compare only between sites with like neighbours, and to about 0.03 electron. In our tests an imbalance of under 0.2 electron followed the gradient poorly.", "The gradients are those of the magnetic state, whose order, uneven filling of the orbitals or slight distortion can give a site a gradient or an asymmetry that the structure's symmetry forbids. Where it makes a site's atoms differ, the largest is given. Vzz runs from −0.77 to +0.69 at S2 and from −2.09 to +1.31 at Ce. An NQR line leaves out the hyperfine field of that order, which would split it.", "Where the asymmetry is near 1, Vzz's sign and axis say little.", "The remaining notes are on the crystal's structure and ground state.", "In its magnetic order, a distortion shifts atoms by up to 0.02 Å, which is averaged out in the structure that is given.", "The ground state's Fermi level lies less than 0.1 eV above a gap of about 0.8 eV, with 1 electron between them for every 15 atoms."]}, "run_times": {"this_property": ["r²SCAN single point with electric field gradients, 2 runs (15 atoms, spin-polarised): 7.3 min (256 k-points) and 20 min (576 k-points) on 16 vCPUs (Intel Xeon).", "r²SCAN single point (15 atoms, 256 k-points, spin-polarised): 4.3 min on 16 vCPUs (AMD EPYC).", "Together these used 8.5 vCPU-hours."]}}